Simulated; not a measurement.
{"formula": "Y4OsBr4", "space_group": "C2/c", "property": "band gap", "method": {"name": "HSE06, without phonons or spin–orbit coupling, but for the values that name the coupling", "program": "dft"}, "notes": ["HSE06's band edges were sought on its k-mesh, at points where the ground state's bands lie at or near their edges, and where its own levels pointed to a narrower gap. So a place that symmetry doesn't fix is usually taken from those bands, and is only rough.", "The change that spin–orbit coupling makes to the gap is from HSE06 made self-consistent with it.", "Coordinates of k are in the reciprocal axes of the conventional cell."], "values": {"band_gap_eV": 1.3, "gap_type": "indirect, but nearly direct", "valence_top_at": "zone-boundary point k = (1, 0, 0)", "conduction_bottom_at": "near k = (0.45, 0, 0)", "least_direct_gap_eV": 1.32, "least_direct_gap_at": "near k = (0.45, 0, 0)", "band_gap_with_spin_orbit_eV": 1.18, "gap_type_with_spin_orbit": "indirect", "least_direct_gap_with_spin_orbit_eV": 1.21}, "structure": {"cell": {"a": 12.519, "b": 12.398, "c": 6.568, "beta": 90.88}, "sites": [["Y", "8f", 0.0764, 0.1763, 0.4899], ["Y", "8f", 0.1751, 0.0763, 0.0101], ["Os", "4e", 0, 0.9945, 0.25], ["Br", "8f", 0.1184, 0.3045, 0.0947], ["Br", "8f", 0.1933, 0.388, 0.5964]], "relaxed_in": "r²SCAN+rVV10", "starting_structure": "a calculated one from the Materials Project"}, "ground_state": {"method": "r²SCAN+rVV10", "program": "dft", "energy_above_hull_meV_per_atom": 0, "band_gap_eV": 0.9, "band_gap_with_spin_orbit_eV": 0.78, "magnetic_order": "none"}, "notes_on_the_results": {"notes": ["At their nearest, the two edges' k-points lie 0.28 Å⁻¹ apart."], "on_the_method": {"known_error": "In our tests on 13 compounds of Ru, Rh or Os without moments, to which it gave under 2.3 eV, HSE06's gap was always wider than the measured one, by 0.35 eV on average."}}, "run_times": {"this_property": ["HSE06 single point with band energies (18 atoms, 36 k-points, bands at 6 k-points): 37 s on 32 vCPUs (AMD EPYC).", "HSE06 single point with band energies (18 atoms, 8 k-points, bands at 2 k-points): 31 s on 16 vCPUs (AMD EPYC).", "HSE06 single point (18 atoms, 36 k-points): 1.8 min on 32 vCPUs (AMD EPYC).", "HSE06+SOC single point with band energies (18 atoms, 8 k-points, bands at 2 k-points): 1.9 min on 32 vCPUs (AMD EPYC).", "Together these used 2.4 vCPU-hours."]}}